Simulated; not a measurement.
{"formula": "MnP3O9", "space_group": "P-1", "property": "Bader charges", "method": {"name": "r²SCAN+U (U = 1.7 eV on Mn), with Bader's analysis of the density", "program": "our DFT code", "known_error": "In our tests on over 100 crystals, our DFT code's and VASP's mean charges of an element differed by 0.01 e in the median, and by about 0.3 e at most, in perchlorates, where our DFT code's match a calculation with all the electrons."}, "notes": ["Sites are numbered by element in the order of the structure's list, and are given only where an element's atoms differ by 0.05 e or more.", "A Bader charge is not an oxidation state: in a salt it's usually smaller, and in an alloy it also counts how the atoms share the space.", "Our own script averages the atoms' charges, and gives any maximum of the density on a bond between two like atoms of a non-metal or metalloid to those atoms.", "The remaining notes are on the crystal's structure and ground state.", "In our tests on oxides, the gap in r²SCAN with a U missed measured ones by 0.5 eV on average, and was about as often too wide as too narrow.", "r²SCAN+U can choose the wrong magnetic order, or give one to a crystal that really has none."], "caution": "The crystal's structure or ground state is in some doubt; see the notes after the results.", "values": {"mean_charges_e": {"Mn": 1.98, "P": 3.88, "O": -1.51}, "charges_of_unlike_sites_e": {"P1": 3.89, "P2": 3.91, "P3": 3.83, "O1": -1.48, "O2": -1.52, "O3": -1.6, "O4": -1.46, "O5": -1.59, "O6": -1.47, "O7": -1.42, "O8": -1.48, "O9": -1.58}, "mean_basin_volumes_Å3": {"Mn": 8.0, "P": 2.9, "O": 15.8}}, "structure": {"cell": {"a": 6.936, "b": 7.1, "c": 6.87, "alpha": 85.65, "beta": 89.4, "gamma": 73.91}, "sites": [["Mn", "2i", 0.0867, 0.1371, 0.1551], ["P", "2i", 0.0193, 0.2272, 0.648], ["P", "2i", 0.2388, 0.4483, 0.8732], ["P", "2i", 0.3969, 0.7567, 0.3252], ["O", "2i", 0.0621, 0.0678, 0.8165], ["O", "2i", 0.0832, 0.1677, 0.4516], ["O", "2i", 0.1175, 0.3942, 0.7005], ["O", "2i", 0.1641, 0.6663, 0.8889], ["O", "2i", 0.2117, 0.6597, 0.3486], ["O", "2i", 0.2275, 0.3226, 0.0555], ["O", "2i", 0.3268, 0.9362, 0.1796], ["O", "2i", 0.4902, 0.7671, 0.5106], ["O", "2i", 0.4609, 0.4075, 0.8049]], "relaxed_in": "r²SCAN+U (U = 1.7 eV on Mn)", "starting_structure": "a calculated one from the Materials Project"}, "ground_state": {"method": "r²SCAN+U", "program": "our DFT code", "energy_above_hull_meV_per_atom": 52, "magnetic_order": "antiferromagnetic"}, "notes_on_the_results": {"notes": ["The basins leave out 2% of the cell, where the density is under 0.001 electrons per bohr³.", "The remaining notes are on the crystal's structure and ground state.", "The crystal lies 52 meV per atom above another structure of this formula, one from the Materials Project in space group Pccn."]}, "run_times": {"this_property": ["Our DFT code, r²SCAN+U single point with Bader charges (52 atoms, 72 k-points, spin-polarised): 2.5 min on 16 vCPUs (Intel Xeon)."]}}